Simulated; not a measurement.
{"material": "VNi₂ on β-Ga₂O₃(010)", "family": "contacts to zinc oxide and gallium oxide", "design": {"semiconductor": "beta-Ga2O3", "face": "(010)", "contact": "VNi2"}, "name": "VNi₂ on β-Ga₂O₃(010)", "semiconductor": "beta-Ga2O3", "semiconductor_face": "(010)", "contact": "VNi2", "contact_structure": "relaxed from COD 1523674", "contact_space_group": "Immm", "spin": "none, so any magnetic order is left out", "terminating_element": null, "segregated_element": null, "method": "Periodic cells of alternating semiconductor and contact, each with two interfaces and its own orientation of the contact, which takes the strain. The learned potential PET-MAD chose each cell's endings and arrangement. The DFT code then relaxed all but the semiconductor's middle in r²SCAN (PAW, 480 eV). A barrier joins r²SCAN's Fermi level to the bulk's HSE06 band edges through the electrostatic potential in that middle. It and the interface energy are means of the cell's two interfaces. The interface energy is against the bulk semiconductor and the strained contact, whose strain energy is the learned potential's, at the chemical potentials given, which are in the middle of any range that is left free, and against the pure element for any added atoms. That with no reservoir has each cell at the potentials that favour it least, of those that the two crystals allow. A relaxation has settled once its forces are under 0.12 eV/Å and the next step promises under 0.03 eV, or once they are under 0.35 eV/Å and two steps have gained under 0.03 eV.", "check_against_measurements": {"summary": "This method failed its comparison with measurements on such contacts. Against published electron barriers of 28 contacts on ZnO and β-Ga₂O₃, it was 0.57 eV off (root mean square), and 0.28 eV too low on average. The difference between two contacts was 0.75 eV off, which is worse than the 0.25 eV of predicting none, as it makes barriers vary with the metal far more than measured ones do. Compounds and interface energies are unchecked. That comparison came before the search was made to favour stoichiometric faces, and a rerun of most of its cases was still worse than predicting none. The calculated gaps of ZnO and β-Ga₂O₃ are only 2.50 and 4.19 eV, against a measured 3.35 (as quoted in Allen's thesis, University of Canterbury, 2008) and 4.88 (as quoted by Mock et al., Physical Review B 96, 245205, 2017), so hole barriers are probably too low. So these values are this method's, and aren't known to be a real contact's.", "properties": {}}, "notes": ["every interface is clean and at 0 K; the search lets the outer 3 to 4 Å of each crystal mix, which for a reactive metal can take up most or all of the contact, as that may be only 11 Å thick", "the search is short and can miss the lowest arrangement, and the barriers have no image lowering or band bending", "the k-mesh is shifted to leave out the zone's centre, so states at a band's very edge aren't sampled; a negative barrier means that the Fermi level lies in the band, and its size is rough", "in choosing the cells, any more or less O than a stoichiometric face has was priced at whichever end of the semiconductor's range of chemical potentials favours it least"], "caution": "Some of these results are doubtful; see the notes after them.", "electron_barrier_eV": 0.4, "hole_barrier_eV": 3.79, "hse06_band_gap_eV": 4.19, "interface_energy_J_per_m2": 1.57, "interface_energy_with_no_reservoir_J_per_m2": 1.75, "values_are": "means over the cells", "cells_without_a_result": 0, "barrier_standard_error_eV": 0.19, "barrier_standard_error_is": "from the 0.27 eV by which such a contact's cells usually scatter", "chemical_potentials_against_the_elements_eV": {"Ga": -2.61, "O": -1.74, "V": -0.34, "Ni": -0.17}, "cells": [{"contact_face": "(001)", "contact_strains_percent": [5.0, -6.9], "area_angstrom2": 69.1, "formula": "Ga60Ni48O90V29", "electron_barrier_eV": 0.37, "hole_barrier_eV": 3.82, "interface_energy_J_per_m2": 1.55, "k_mesh": [6, 2, 1], "largest_force_eV_per_angstrom": 0.091, "relaxation_settled": true, "thickest_mixed_layer_angstrom": 0.0, "contact_atoms": 77, "contact_atoms_over_3.6_angstrom_from_the_semiconductors": 48, "structure_from_the_learned_potential": {"lattice_angstrom": [[5.808, 0.0, 0.0], [2.884, 11.902, 0.0], [3.582, 5.865, 35.585]], "species": ["Ni", "Ni", "Ni", "Ni", "Ni", "Ni", "Ni", "Ni", "Ni", "Ni", "Ni", "Ni", "Ni", "Ni", "Ni", "Ni", "V", "V", "V", "V", "V", "V", "Ga", "O", "O", "O", "O", "Ga", "Ga", "Ga", "O", "O", "O", "O", "O", "O", "O", "O", "Ga", "Ga", "Ga", "Ga", "Ga", "Ga", "Ga", "Ga", "O", "O", "O", "O", "O", "O", "Ga", "Ga", "Ga", "Ga", "O", "O", "O", "O", "O", "O", "Ga", "Ga", "Ga", "Ga", "O", "O", "O", "O", "O", "O", "Ga", "Ga", "Ga", "Ga", "O", "O", "O", "O", "O", "O", "Ga", "Ga", "Ga", "Ga", "O", "O", "O", "O", "O", "O", "Ga", "Ga", "Ga", "Ga", "O", "O", "O", "O", "O", "O", "Ga", "Ga", "Ga", "Ga", "O", "O", "O", "O", "O", "O", "Ga", "Ga", "Ga", "Ga", "O", "O", "O", "O", "O", "O", "Ga", "Ga", "Ga", "Ga", "O", "O", "O", "O", "O", "O", "Ga", "Ga", "Ga", "Ga", "O", "O", "O", "O", "O", "O", "Ga", "Ga", "O", "O", "O", "O", "O", "O", "Ga", "Ga", "O", "O", "Ga", "Ga", "Ga", "Ga", "O", "O", "O", "O", "Ga", "Ga", "O", "O", "O", "O", "O", "O", "Ga", "Ga", "V", "V", "V", "V", "V", "V", "V", "Ni", "Ni", "Ni", "Ni", "Ni", "Ni", "Ni", "Ni", "Ni", "Ni", "Ni", "Ni", "Ni", "Ni", "Ni", "Ni", "V", "V", "V", "V", "V", "V", "V", "V", "Ni", "Ni", "Ni", "Ni", "Ni", "Ni", "Ni", "Ni", "Ni", "Ni", "Ni", "Ni", "Ni", "Ni", "Ni", "Ni", "V", "V", "V", "V", "V", "V", "V", "V"], "cartesian_positions_angstrom": [[8.458, 11.32, -13.129], [5.052, 8.171, -13.17], [1.638, 0.956, -13.074], [1.37, 5.354, -13.132], [6.776, 9.784, -13.022], [5.305, 3.837, -13.044], [3.176, 6.772, -13.081], [3.484, 2.344, -12.965], [3.202, 9.145, -12.062], [1.521, 3.258, -11.962], [5.252, 6.055, -11.933], [5.473, 1.576, -11.839], [7.069, 7.678, -11.735], [3.557, 0.078, -11.656], [3.47, 4.508, -11.572], [4.06, 11.349, -11.339], [5.439, 9.393, -11.131], [3.663, 7.197, -10.825], [1.53, 5.557, -10.679], [1.828, 1.536, -10.626], [5.573, 3.831, -10.563], [7.731, 10.269, -10.572], [4.466, 0.889, -9.456], [2.79, 6.447, -9.335], [6.01, 2.118, -9.279], [6.002, 5.222, -9.311], [5.957, 9.89, -9.164], [4.298, 10.932, -9.157], [3.082, 3.907, -9.138], [5.664, 7.884, -9.065], [2.838, 1.957, -9.035], [2.754, 9.82, -8.927], [4.387, 0.09, -7.702], [4.193, 4.01, -7.594], [7.018, 7.988, -7.614], [4.37, 11.857, -7.577], [4.507, 7.868, -7.556], [1.681, 3.841, -7.583], [2.847, 7.117, -7.609], [1.41, 1.869, -7.549], [5.862, 4.732, -7.543], [7.281, 10.07, -7.533], [4.318, 10.808, -6.052], [4.362, 1.063, -6.117], [2.986, 4.072, -6.042], [5.714, 7.808, -6.035], [2.721, 9.906, -6.072], [5.954, 1.997, -6.109], [5.915, 9.846, -6.109], [2.779, 2.043, -6.071], [2.834, 6.021, -6.124], [5.864, 5.868, -6.115], [5.802, 4.873, -4.557], [2.89, 7.029, -4.557], [7.328, 10.013, -4.557], [1.364, 1.888, -4.557], [4.192, 3.996, -4.557], [4.5, 7.906, -4.557], [1.58, 3.888, -4.557], [7.111, 8.013, -4.557], [4.309, 0.045, -4.557], [4.382, 11.857, -4.557], [4.339, 10.824, -3.038], [4.352, 1.078, -3.038], [2.982, 4.062, -3.038], [5.709, 7.839, -3.038], [2.729, 9.947, -3.038], [5.962, 1.955, -3.038], [5.926, 9.839, -3.038], [2.766, 2.062, -3.038], [2.847, 5.996, -3.038], [5.844, 5.906, -3.038], [5.802, 4.873, -1.519], [2.89, 7.029, -1.519], [7.328, 10.013, -1.519], [1.364, 1.888, -1.519], [4.192, 3.996, -1.519], [4.5, 7.906, -1.519], [1.58, 3.888, -1.519], [7.111, 8.013, -1.519], [4.309, 0.045, -1.519], [4.382, 11.857, -1.519], [4.339, 10.824, 0.0], [4.352, 1.078, 0.0], [2.982, 4.062, 0.0], [5.709, 7.839, 0.0], [2.729, 9.947, 0.0], [5.962, 1.955, 0.0], [5.926, 9.839, 0.0], [2.766, 2.062, 0.0], [2.847, 5.996, 0.0], [5.844, 5.906, 0.0], [5.802, 4.873, 1.519], [2.89, 7.029, 1.519], [7.328, 10.013, 1.519], [1.364, 1.888, 1.519], [4.192, 3.996, 1.519], [4.5, 7.906, 1.519], [1.58, 3.888, 1.519], [7.111, 8.013, 1.519], [4.309, 0.045, 1.519], [4.382, 11.857, 1.519], [4.339, 10.824, 3.038], [4.352, 1.078, 3.038], [2.982, 4.062, 3.038], [5.709, 7.839, 3.038], [2.729, 9.947, 3.038], [5.962, 1.955, 3.038], [5.926, 9.839, 3.038], [2.766, 2.062, 3.038], [2.847, 5.996, 3.038], [5.844, 5.906, 3.038], [5.802, 4.873, 4.557], [2.89, 7.029, 4.557], [7.328, 10.013, 4.557], [1.364, 1.888, 4.557], [4.192, 3.996, 4.557], [4.5, 7.906, 4.557], [1.58, 3.888, 4.557], [7.111, 8.013, 4.557], [4.309, 0.045, 4.557], [4.382, 11.857, 4.557], [4.337, 10.836, 6.084], [4.354, 1.066, 6.085], [2.984, 4.056, 6.042], [5.708, 7.846, 6.042], [2.729, 9.947, 6.099], [5.961, 1.956, 6.098], [5.924, 9.848, 6.11], [2.767, 2.053, 6.111], [2.839, 5.99, 6.081], [5.858, 5.913, 6.081], [1.367, 1.867, 7.592], [7.323, 10.037, 7.593], [2.879, 7.033, 7.578], [5.814, 4.87, 7.578], [4.488, 7.91, 7.575], [4.204, 3.993, 7.576], [7.106, 8.025, 7.619], [1.586, 3.876, 7.617], [4.37, 11.838, 7.648], [4.326, 0.066, 7.651], [5.702, 7.831, 9.041], [2.991, 4.072, 9.043], [5.882, 5.885, 9.129], [2.812, 6.017, 9.128], [5.991, 1.998, 9.16], [2.699, 9.91, 9.162], [5.901, 9.843, 9.16], [2.79, 2.063, 9.161], [4.305, 10.809, 9.178], [4.385, 1.098, 9.181], [4.463, 7.845, 10.54], [4.227, 4.055, 10.545], [2.79, 7.141, 10.577], [5.899, 4.76, 10.578], [1.435, 1.849, 10.626], [7.254, 10.06, 10.627], [6.982, 8.008, 10.673], [1.709, 3.895, 10.673], [4.376, 11.824, 10.719], [4.316, 0.087, 10.725], [5.562, 7.576, 12.039], [3.128, 4.32, 12.045], [6.012, 1.955, 12.148], [2.68, 9.958, 12.144], [2.777, 6.37, 12.285], [5.915, 5.53, 12.289], [2.751, 1.952, 12.305], [5.934, 9.958, 12.3], [4.435, 0.9, 12.424], [4.257, 11.019, 12.422], [7.392, 10.433, 13.672], [1.3, 1.475, 13.681], [7.252, 5.95, 13.808], [3.408, 7.432, 13.871], [5.279, 4.469, 13.882], [5.401, 9.052, 14.007], [3.28, 2.848, 14.022], [3.881, 0.639, 14.787], [4.828, 11.271, 14.784], [1.487, 3.806, 15.039], [7.205, 8.11, 15.014], [3.407, 5.224, 15.086], [5.291, 6.685, 15.079], [3.227, 9.594, 15.079], [5.469, 2.323, 15.097], [1.828, 1.528, 16.102], [6.883, 10.384, 16.093], [0.013, 0.006, 16.113], [1.444, 5.962, 16.323], [3.305, 7.407, 16.325], [5.389, 4.513, 16.35], [5.134, 8.864, 16.352], [3.559, 3.056, 16.373], [7.109, 8.176, 17.561], [3.079, 9.7, 17.496], [4.894, 11.177, 17.377], [5.632, 2.227, 17.508], [3.845, 0.73, 17.386], [1.576, 3.764, 17.598], [3.413, 5.231, 17.616], [5.277, 6.69, 17.605], [1.435, 5.98, 18.853], [3.261, 7.469, 18.819], [5.075, 8.952, 18.777], [0.033, 0.008, 18.686], [6.887, 10.433, 18.701], [1.858, 1.482, 18.687], [3.625, 2.976, 18.792], [5.423, 4.478, 18.89], [7.056, 8.217, 20.027], [3.06, 9.706, 19.972], [4.918, 11.179, 19.916], [5.684, 2.227, 19.95], [3.869, 0.725, 19.941], [1.623, 3.761, 20.071], [3.431, 5.24, 20.044], [5.236, 6.718, 20.046], [6.908, 10.407, 21.303], [0.063, -0.022, 21.161], [1.894, 1.499, 21.202], [5.417, 4.483, 21.474], [3.696, 2.966, 21.157], [1.386, 6.015, 21.316], [3.218, 7.502, 21.277], [5.06, 8.992, 21.182]]}, "structure_relaxed_in_r2scan": {"lattice_angstrom": [[5.808, 0.0, 0.0], [2.884, 11.902, 0.0], [3.587, 5.891, 35.609]], "species": ["Ni", "Ni", "Ni", "Ni", "Ni", "Ni", "Ni", "Ni", "Ni", "Ni", "Ni", "Ni", "Ni", "Ni", "Ni", "Ni", "V", "V", "V", "V", "V", "V", "Ga", "O", "O", "O", "O", "Ga", "Ga", "Ga", "O", "O", "O", "O", "O", "O", "O", "O", "Ga", "Ga", "Ga", "Ga", "Ga", "Ga", "Ga", "Ga", "O", "O", "O", "O", "O", "O", "Ga", "Ga", "Ga", "Ga", "O", "O", "O", "O", "O", "O", "Ga", "Ga", "Ga", "Ga", "O", "O", "O", "O", "O", "O", "Ga", "Ga", "Ga", "Ga", "O", "O", "O", "O", "O", "O", "Ga", "Ga", "Ga", "Ga", "O", "O", "O", "O", "O", "O", "Ga", "Ga", "Ga", "Ga", "O", "O", "O", "O", "O", "O", "Ga", "Ga", "Ga", "Ga", "O", "O", "O", "O", "O", "O", "Ga", "Ga", "Ga", "Ga", "O", "O", "O", "O", "O", "O", "Ga", "Ga", "Ga", "Ga", "O", "O", "O", "O", "O", "O", "Ga", "Ga", "Ga", "Ga", "O", "O", "O", "O", "O", "O", "Ga", "Ga", "O", "O", "O", "O", "O", "O", "Ga", "Ga", "O", "O", "Ga", "Ga", "Ga", "Ga", "O", "O", "O", "O", "Ga", "Ga", "O", "O", "O", "O", "O", "O", "Ga", "Ga", "V", "V", "V", "V", "V", "V", "V", "Ni", "Ni", "Ni", "Ni", "Ni", "Ni", "Ni", "Ni", "Ni", "Ni", "Ni", "Ni", "Ni", "Ni", "Ni", "Ni", "V", "V", "V", "V", "V", "V", "V", "V", "Ni", "Ni", "Ni", "Ni", "Ni", "Ni", "Ni", "Ni", "Ni", "Ni", "Ni", "Ni", "Ni", "Ni", "Ni", "Ni", "V", "V", "V", "V", "V", "V", "V", "V"], "cartesian_positions_angstrom": [[8.444, 11.328, -13.122], [5.068, 8.153, -13.155], [1.631, 0.948, -13.059], [1.383, 5.326, -13.146], [6.796, 9.77, -13.041], [5.284, 3.822, -13.083], [3.182, 6.768, -13.1], [3.473, 2.336, -12.956], [3.183, 9.107, -12.091], [1.464, 3.246, -11.93], [5.227, 5.997, -11.966], [5.474, 1.561, -11.824], [7.068, 7.639, -11.793], [3.584, 0.061, -11.646], [3.438, 4.495, -11.58], [4.043, 11.329, -11.338], [5.429, 9.386, -11.136], [3.684, 7.164, -10.829], [1.512, 5.596, -10.7], [1.88, 1.5, -10.644], [5.543, 3.894, -10.563], [7.7, 10.178, -10.571], [4.466, 0.904, -9.471], [2.797, 6.391, -9.315], [5.993, 2.127, -9.239], [6.029, 5.265, -9.284], [5.97, 9.88, -9.129], [4.317, 10.941, -9.159], [3.126, 3.916, -9.178], [5.663, 7.883, -9.069], [2.824, 1.965, -9.018], [2.776, 9.844, -8.904], [4.389, 0.082, -7.703], [4.204, 4.023, -7.58], [7.029, 7.986, -7.582], [4.384, 11.876, -7.572], [4.5, 7.857, -7.533], [1.682, 3.851, -7.56], [2.849, 7.092, -7.62], [1.381, 1.889, -7.584], [5.872, 4.751, -7.542], [7.29, 10.064, -7.543], [4.319, 10.823, -6.074], [4.355, 1.06, -6.14], [2.992, 4.064, -6.071], [5.713, 7.813, -6.056], [2.721, 9.929, -6.051], [5.958, 1.975, -6.087], [5.918, 9.855, -6.08], [2.776, 2.043, -6.045], [2.837, 6.018, -6.103], [5.862, 5.874, -6.09], [5.802, 4.873, -4.557], [2.89, 7.029, -4.557], [7.328, 10.013, -4.557], [1.364, 1.888, -4.557], [4.192, 3.996, -4.557], [4.5, 7.906, -4.557], [1.58, 3.888, -4.557], [7.111, 8.013, -4.557], [4.309, 0.045, -4.557], [4.382, 11.857, -4.557], [4.339, 10.824, -3.038], [4.352, 1.078, -3.038], [2.982, 4.062, -3.038], [5.709, 7.839, -3.038], [2.729, 9.947, -3.038], [5.962, 1.955, -3.038], [5.926, 9.839, -3.038], [2.766, 2.062, -3.038], [2.847, 5.996, -3.038], [5.844, 5.906, -3.038], [5.802, 4.873, -1.519], [2.89, 7.029, -1.519], [7.328, 10.013, -1.519], [1.364, 1.888, -1.519], [4.192, 3.996, -1.519], [4.5, 7.906, -1.519], [1.58, 3.888, -1.519], [7.111, 8.013, -1.519], [4.309, 0.045, -1.519], [4.382, 11.857, -1.519], [4.339, 10.824, 0.0], [4.352, 1.078, 0.0], [2.982, 4.062, 0.0], [5.709, 7.839, 0.0], [2.729, 9.947, 0.0], [5.962, 1.955, 0.0], [5.926, 9.839, 0.0], [2.766, 2.062, 0.0], [2.847, 5.996, 0.0], [5.844, 5.906, 0.0], [5.802, 4.873, 1.519], [2.89, 7.029, 1.519], [7.328, 10.013, 1.519], [1.364, 1.888, 1.519], [4.192, 3.996, 1.519], [4.5, 7.906, 1.519], [1.58, 3.888, 1.519], [7.111, 8.013, 1.519], [4.309, 0.045, 1.519], [4.382, 11.857, 1.519], [4.339, 10.824, 3.038], [4.352, 1.078, 3.038], [2.982, 4.062, 3.038], [5.709, 7.839, 3.038], [2.729, 9.947, 3.038], [5.962, 1.955, 3.038], [5.926, 9.839, 3.038], [2.766, 2.062, 3.038], [2.847, 5.996, 3.038], [5.844, 5.906, 3.038], [5.802, 4.873, 4.557], [2.89, 7.029, 4.557], [7.328, 10.013, 4.557], [1.364, 1.888, 4.557], [4.192, 3.996, 4.557], [4.5, 7.906, 4.557], [1.58, 3.888, 4.557], [7.111, 8.013, 4.557], [4.309, 0.045, 4.557], [4.382, 11.857, 4.557], [4.335, 10.838, 6.099], [4.356, 1.065, 6.098], [2.98, 4.052, 6.06], [5.712, 7.849, 6.06], [2.721, 9.961, 6.085], [5.97, 1.942, 6.085], [5.924, 9.853, 6.078], [2.767, 2.049, 6.078], [2.84, 5.99, 6.069], [5.852, 5.912, 6.069], [1.371, 1.863, 7.61], [7.32, 10.04, 7.609], [2.878, 7.03, 7.581], [5.813, 4.871, 7.582], [4.488, 7.903, 7.555], [4.203, 3.998, 7.555], [7.103, 8.024, 7.583], [1.588, 3.878, 7.583], [4.37, 11.836, 7.644], [4.32, 0.067, 7.643], [5.695, 7.836, 9.05], [2.996, 4.065, 9.051], [5.88, 5.891, 9.107], [2.811, 6.008, 9.106], [5.998, 1.974, 9.145], [2.692, 9.93, 9.145], [5.901, 9.845, 9.123], [2.788, 2.057, 9.123], [4.304, 10.815, 9.199], [4.386, 1.089, 9.198], [4.437, 7.849, 10.495], [4.256, 4.049, 10.496], [2.782, 7.113, 10.588], [5.91, 4.786, 10.589], [1.438, 1.849, 10.651], [7.248, 10.056, 10.647], [6.979, 7.997, 10.633], [1.714, 3.903, 10.635], [4.395, 11.826, 10.718], [4.292, 0.081, 10.718], [5.528, 7.608, 12.028], [3.17, 4.288, 12.032], [6.02, 1.888, 12.13], [2.664, 10.02, 12.125], [2.793, 6.302, 12.257], [5.902, 5.591, 12.262], [2.75, 1.993, 12.263], [5.933, 9.911, 12.252], [4.416, 0.902, 12.436], [4.268, 11.005, 12.435], [7.316, 10.381, 13.684], [1.363, 1.524, 13.695], [7.252, 5.945, 13.82], [3.414, 7.368, 13.882], [5.281, 4.53, 13.893], [5.367, 9.021, 14.012], [3.315, 2.882, 14.025], [3.892, 0.627, 14.77], [4.811, 11.279, 14.765], [1.496, 3.796, 15.071], [7.193, 8.111, 15.04], [3.409, 5.208, 15.126], [5.287, 6.692, 15.126], [3.22, 9.589, 15.063], [5.469, 2.322, 15.089], [1.828, 1.501, 16.115], [6.878, 10.405, 16.107], [0.012, 0.004, 16.108], [1.442, 5.96, 16.341], [3.3, 7.412, 16.336], [5.39, 4.499, 16.374], [5.129, 8.879, 16.351], [3.553, 3.033, 16.366], [7.1, 8.174, 17.566], [3.072, 9.706, 17.49], [4.896, 11.174, 17.394], [5.638, 2.217, 17.511], [3.841, 0.729, 17.395], [1.578, 3.774, 17.612], [3.423, 5.235, 17.637], [5.267, 6.678, 17.637], [1.439, 5.984, 18.874], [3.253, 7.476, 18.849], [5.069, 8.951, 18.798], [0.034, 0.007, 18.693], [6.886, 10.428, 18.716], [1.865, 1.488, 18.713], [3.64, 2.972, 18.789], [5.431, 4.476, 18.946], [7.046, 8.229, 20.038], [3.063, 9.708, 19.968], [4.917, 11.173, 19.913], [5.69, 2.216, 19.962], [3.874, 0.73, 19.932], [1.633, 3.755, 20.076], [3.431, 5.236, 20.06], [5.237, 6.725, 20.07], [6.914, 10.427, 21.295], [0.078, -0.018, 21.156], [1.905, 1.506, 21.222], [5.422, 4.485, 21.595], [3.729, 2.987, 21.143], [1.375, 6.016, 21.312], [3.203, 7.505, 21.308], [5.05, 8.995, 21.211]]}}, {"contact_face": "(001)", "contact_strains_percent": [4.9, -6.8], "area_angstrom2": 69.1, "formula": "Ga64Ni48O96V28", "electron_barrier_eV": 0.43, "hole_barrier_eV": 3.75, "interface_energy_J_per_m2": 1.6, "k_mesh": [6, 2, 1], "largest_force_eV_per_angstrom": 0.107, "relaxation_settled": true, "thickest_mixed_layer_angstrom": 0.0, "contact_atoms": 76, "contact_atoms_over_3.6_angstrom_from_the_semiconductors": 48, "structure_from_the_learned_potential": {"lattice_angstrom": [[5.808, 0.0, 0.0], [2.884, 11.902, 0.0], [0.945, -6.297, 36.88]], "species": ["Ni", "Ni", "Ni", "Ni", "Ni", "Ni", "Ni", "Ni", "Ni", "Ni", "Ni", "Ni", "Ni", "Ni", "Ni", "V", "Ni", "V", "V", "V", "V", "V", "O", "Ga", "O", "Ga", "O", "Ga", "O", "Ga", "O", "O", "O", "Ga", "O", "O", "Ga", "O", "O", "Ga", "O", "Ga", "O", "O", "Ga", "O", "O", "Ga", "Ga", "O", "O", "Ga", "O", "O", "O", "O", "O", "Ga", "O", "Ga", "Ga", "Ga", "Ga", "Ga", "Ga", "Ga", "O", "O", "O", "O", "O", "O", "Ga", "Ga", "Ga", "Ga", "O", "O", "O", "O", "O", "O", "Ga", "Ga", "Ga", "Ga", "O", "O", "O", "O", "O", "O", "Ga", "Ga", "Ga", "Ga", "O", "O", "O", "O", "O", "O", "Ga", "Ga", "Ga", "Ga", "O", "O", "O", "O", "O", "O", "Ga", "Ga", "Ga", "Ga", "O", "O", "O", "O", "O", "O", "Ga", "Ga", "Ga", "Ga", "O", "O", "O", "O", "O", "O", "Ga", "Ga", "Ga", "Ga", "O", "O", "O", "O", "O", "O", "Ga", "Ga", "Ga", "Ga", "O", "O", "O", "O", "O", "O", "Ga", "Ga", "O", "Ga", "O", "Ga", "O", "O", "O", "O", "Ga", "O", "Ga", "O", "O", "O", "O", "O", "Ga", "Ga", "O", "O", "Ga", "Ga", "O", "O", "Ga", "Ga", "O", "O", "V", "V", "V", "V", "V", "Ni", "V", "Ni", "Ni", "Ni", "Ni", "Ni", "Ni", "Ni", "Ni", "Ni", "Ni", "Ni", "Ni", "Ni", "Ni", "Ni", "V", "V", "V", "V", "V", "V", "V", "V", "Ni", "Ni", "Ni", "Ni", "Ni", "Ni", "Ni", "Ni", "Ni", "Ni", "Ni", "Ni", "Ni", "Ni", "Ni", "Ni", "V", "V", "V", "V", "V", "V", "V", "V"], "cartesian_positions_angstrom": [[5.108, 11.666, -16.272], [2.399, 4.166, -16.068], [4.779, 7.352, -16.11], [0.452, 1.295, -16.072], [4.277, 2.651, -15.986], [2.882, 8.723, -16.062], [6.884, 10.188, -16.046], [6.477, 5.78, -15.946], [2.849, 6.433, -15.243], [3.097, 10.909, -14.895], [6.229, 3.636, -14.807], [4.203, 0.52, -14.811], [4.922, 9.44, -14.779], [6.733, 7.891, -14.641], [3.982, 4.376, -14.344], [2.5, 2.406, -14.253], [2.083, 0.034, -14.069], [4.795, 6.409, -13.804], [6.034, 1.593, -13.728], [1.592, 5.445, -13.675], [6.973, 10.17, -13.657], [3.114, 8.345, -13.675], [3.037, 6.652, -12.531], [4.001, 0.723, -12.336], [6.05, 5.842, -12.292], [4.194, 10.87, -12.276], [2.685, 9.699, -12.199], [3.089, 3.928, -12.095], [2.692, 2.065, -12.121], [5.786, 8.013, -12.102], [5.685, 1.88, -12.018], [5.918, 9.935, -11.948], [4.204, 4.132, -10.643], [2.944, 7.113, -10.698], [1.597, 3.892, -10.683], [4.274, 11.815, -10.663], [5.857, 4.901, -10.692], [4.274, 0.003, -10.642], [7.117, 7.994, -10.635], [1.327, 1.851, -10.622], [4.578, 7.908, -10.604], [7.287, 10.005, -10.512], [2.768, 2.08, -9.18], [2.85, 6.034, -9.2], [4.352, 1.097, -9.149], [5.87, 5.889, -9.147], [5.954, 1.992, -9.126], [4.338, 10.805, -9.117], [2.963, 4.094, -9.092], [2.742, 9.894, -9.097], [5.922, 9.825, -9.07], [5.732, 7.809, -9.048], [4.32, 0.061, -7.624], [4.18, 4.005, -7.615], [4.387, 11.858, -7.614], [1.582, 3.892, -7.631], [4.5, 7.89, -7.587], [2.889, 7.02, -7.616], [7.116, 8.003, -7.601], [5.798, 4.862, -7.606], [1.363, 1.887, -7.587], [7.324, 10.024, -7.553], [4.344, 10.829, -6.071], [4.354, 1.078, -6.076], [2.984, 4.068, -6.053], [5.708, 7.825, -6.047], [2.739, 9.941, -6.082], [5.958, 1.972, -6.093], [5.926, 9.837, -6.093], [2.768, 2.067, -6.11], [2.845, 5.996, -6.094], [5.849, 5.894, -6.093], [5.802, 4.873, -4.557], [2.89, 7.029, -4.557], [7.328, 10.013, -4.557], [1.364, 1.888, -4.557], [4.192, 3.996, -4.557], [4.5, 7.906, -4.557], [1.58, 3.888, -4.557], [7.111, 8.013, -4.557], [4.309, 0.045, -4.557], [4.382, 11.857, -4.557], [4.339, 10.824, -3.038], [4.352, 1.078, -3.038], [2.982, 4.062, -3.038], [5.709, 7.839, -3.038], [2.729, 9.947, -3.038], [5.962, 1.955, -3.038], [5.926, 9.839, -3.038], [2.766, 2.062, -3.038], [2.847, 5.996, -3.038], [5.844, 5.906, -3.038], [5.802, 4.873, -1.519], [2.89, 7.029, -1.519], [7.328, 10.013, -1.519], [1.364, 1.888, -1.519], [4.192, 3.996, -1.519], [4.5, 7.906, -1.519], [1.58, 3.888, -1.519], [7.111, 8.013, -1.519], [4.309, 0.045, -1.519], [4.382, 11.857, -1.519], [4.339, 10.824, 0.0], [4.352, 1.078, 0.0], [2.982, 4.062, 0.0], [5.709, 7.839, 0.0], [2.729, 9.947, 0.0], [5.962, 1.955, 0.0], [5.926, 9.839, 0.0], [2.766, 2.062, 0.0], [2.847, 5.996, 0.0], [5.844, 5.906, 0.0], [5.802, 4.873, 1.519], [2.89, 7.029, 1.519], [7.328, 10.013, 1.519], [1.364, 1.888, 1.519], [4.192, 3.996, 1.519], [4.5, 7.906, 1.519], [1.58, 3.888, 1.519], [7.111, 8.013, 1.519], [4.309, 0.045, 1.519], [4.382, 11.857, 1.519], [4.339, 10.824, 3.038], [4.352, 1.078, 3.038], [2.982, 4.062, 3.038], [5.709, 7.839, 3.038], [2.729, 9.947, 3.038], [5.962, 1.955, 3.038], [5.926, 9.839, 3.038], [2.766, 2.062, 3.038], [2.847, 5.996, 3.038], [5.844, 5.906, 3.038], [5.802, 4.873, 4.557], [2.89, 7.029, 4.557], [7.328, 10.013, 4.557], [1.364, 1.888, 4.557], [4.192, 3.996, 4.557], [4.5, 7.906, 4.557], [1.58, 3.888, 4.557], [7.111, 8.013, 4.557], [4.309, 0.045, 4.557], [4.382, 11.857, 4.557], [4.344, 10.838, 6.084], [4.354, 1.077, 6.073], [2.984, 4.067, 6.058], [5.716, 7.823, 6.033], [2.736, 9.96, 6.078], [5.968, 1.946, 6.1], [5.925, 9.848, 6.084], [2.764, 2.057, 6.105], [2.848, 5.997, 6.096], [5.841, 5.888, 6.107], [7.307, 10.044, 7.537], [1.383, 1.857, 7.577], [7.117, 8.027, 7.549], [2.893, 7.047, 7.6], [4.49, 7.954, 7.574], [5.801, 4.851, 7.63], [4.198, 3.96, 7.6], [1.578, 3.868, 7.651], [4.286, 0.063, 7.623], [4.388, 11.82, 7.673], [5.75, 7.845, 8.992], [2.659, 9.944, 9.084], [3.018, 4.096, 9.098], [5.886, 5.947, 9.12], [5.926, 9.86, 9.116], [2.959, 6.036, 9.143], [2.745, 2.057, 9.158], [5.95, 1.812, 9.124], [4.291, 10.744, 9.173], [4.293, 1.05, 9.17], [7.125, 7.918, 10.427], [4.47, 4.07, 10.491], [7.257, 9.837, 10.585], [1.246, 2.023, 10.582], [1.65, 3.886, 10.591], [4.553, 8.148, 10.666], [3.04, 6.984, 10.756], [6.154, 5.23, 10.813], [4.108, 0.125, 10.781], [4.199, 11.205, 11.007], [4.141, 9.505, 12.145], [6.063, 7.694, 12.133], [4.121, 4.371, 12.199], [8.256, 11.416, 12.284], [2.752, 0.516, 12.147], [2.274, 5.912, 12.552], [1.825, 3.545, 12.734], [6.304, 9.982, 13.133], [6.127, 1.584, 12.828], [2.305, 8.44, 13.252], [5.948, 5.449, 13.284], [4.13, 6.968, 13.373], [3.897, 2.352, 13.29], [4.379, 11.439, 13.72], [3.671, 0.206, 14.416], [6.141, 7.698, 14.519], [4.332, 9.157, 14.545], [5.852, 3.322, 14.465], [8.249, 10.535, 14.597], [3.871, 4.687, 14.544], [1.921, 1.805, 14.545], [2.106, 6.226, 14.75], [5.673, 0.988, 15.546], [6.29, 9.893, 15.791], [5.924, 5.443, 15.794], [3.862, 2.46, 15.783], [4.461, 11.364, 16.017], [2.337, 8.415, 15.847], [4.161, 6.936, 15.831], [1.978, 3.969, 15.842], [1.843, 1.718, 17.047], [8.292, 10.619, 17.158], [2.172, 6.183, 17.135], [5.813, 3.178, 17.012], [3.66, 0.241, 16.948], [4.327, 9.134, 17.103], [6.163, 7.666, 17.062], [3.978, 4.676, 17.059], [5.674, 0.97, 18.207], [6.314, 9.87, 18.311], [5.984, 5.405, 18.22], [3.83, 2.453, 18.258], [4.495, 11.346, 18.414], [2.343, 8.409, 18.346], [4.177, 6.911, 18.294], [1.995, 3.922, 18.292], [3.701, 0.22, 19.345], [4.292, 9.123, 19.575], [4.0, 4.648, 19.526], [1.868, 1.692, 19.568], [8.292, 10.59, 19.829], [6.176, 7.618, 19.51], [2.234, 6.141, 19.558], [5.822, 3.173, 19.512]]}, "structure_relaxed_in_r2scan": {"lattice_angstrom": [[5.808, 0.0, 0.0], [2.884, 11.902, 0.0], [0.882, -6.352, 36.892]], "species": ["Ni", "Ni", "Ni", "Ni", "Ni", "Ni", "Ni", "Ni", "Ni", "Ni", "Ni", "Ni", "Ni", "Ni", "Ni", "V", "Ni", "V", "V", "V", "V", "V", "O", "Ga", "O", "Ga", "O", "Ga", "O", "Ga", "O", "O", "O", "Ga", "O", "O", "Ga", "O", "O", "Ga", "O", "Ga", "O", "O", "Ga", "O", "O", "Ga", "Ga", "O", "O", "Ga", "O", "O", "O", "O", "O", "Ga", "O", "Ga", "Ga", "Ga", "Ga", "Ga", "Ga", "Ga", "O", "O", "O", "O", "O", "O", "Ga", "Ga", "Ga", "Ga", "O", "O", "O", "O", "O", "O", "Ga", "Ga", "Ga", "Ga", "O", "O", "O", "O", "O", "O", "Ga", "Ga", "Ga", "Ga", "O", "O", "O", "O", "O", "O", "Ga", "Ga", "Ga", "Ga", "O", "O", "O", "O", "O", "O", "Ga", "Ga", "Ga", "Ga", "O", "O", "O", "O", "O", "O", "Ga", "Ga", "Ga", "Ga", "O", "O", "O", "O", "O", "O", "Ga", "Ga", "Ga", "Ga", "O", "O", "O", "O", "O", "O", "Ga", "Ga", "Ga", "Ga", "O", "O", "O", "O", "O", "O", "Ga", "Ga", "O", "Ga", "O", "Ga", "O", "O", "O", "O", "Ga", "O", "Ga", "O", "O", "O", "O", "O", "Ga", "Ga", "O", "O", "Ga", "Ga", "O", "O", "Ga", "Ga", "O", "O", "V", "V", "V", "V", "V", "Ni", "V", "Ni", "Ni", "Ni", "Ni", "Ni", "Ni", "Ni", "Ni", "Ni", "Ni", "Ni", "Ni", "Ni", "Ni", "Ni", "V", "V", "V", "V", "V", "V", "V", "V", "Ni", "Ni", "Ni", "Ni", "Ni", "Ni", "Ni", "Ni", "Ni", "Ni", "Ni", "Ni", "Ni", "Ni", "Ni", "Ni", "V", "V", "V", "V", "V", "V", "V", "V"], "cartesian_positions_angstrom": [[5.133, 11.636, -16.276], [2.442, 4.18, -16.058], [4.853, 7.382, -16.14], [0.491, 1.312, -16.023], [4.296, 2.643, -15.948], [2.935, 8.728, -16.09], [6.927, 10.193, -16.053], [6.579, 5.855, -15.994], [2.942, 6.436, -15.248], [3.122, 10.904, -14.889], [6.224, 3.788, -14.826], [4.229, 0.487, -14.759], [4.955, 9.477, -14.808], [6.778, 7.93, -14.695], [3.959, 4.328, -14.277], [2.388, 2.393, -14.198], [2.063, 0.093, -14.083], [4.926, 6.398, -13.836], [5.915, 1.8, -13.739], [1.612, 5.536, -13.677], [7.009, 10.118, -13.667], [3.178, 8.323, -13.683], [3.045, 6.645, -12.506], [3.964, 0.715, -12.338], [6.081, 5.877, -12.243], [4.204, 10.88, -12.316], [2.697, 9.693, -12.187], [3.078, 3.938, -12.076], [2.663, 2.068, -12.075], [5.714, 8.014, -12.086], [5.655, 1.912, -11.987], [5.937, 9.932, -11.952], [4.203, 4.123, -10.612], [2.916, 7.102, -10.697], [1.59, 3.894, -10.622], [4.263, 11.816, -10.673], [5.851, 4.906, -10.681], [4.262, -0.009, -10.644], [7.093, 7.998, -10.603], [1.29, 1.852, -10.639], [4.532, 7.932, -10.554], [7.307, 9.993, -10.532], [2.755, 2.066, -9.142], [2.837, 6.028, -9.182], [4.339, 1.08, -9.162], [5.857, 5.895, -9.125], [5.945, 1.966, -9.108], [4.341, 10.812, -9.139], [2.954, 4.084, -9.096], [2.737, 9.913, -9.084], [5.924, 9.832, -9.051], [5.723, 7.818, -9.054], [4.315, 0.057, -7.618], [4.173, 4.011, -7.602], [4.381, 11.854, -7.615], [1.576, 3.891, -7.601], [4.497, 7.885, -7.569], [2.886, 7.016, -7.618], [7.111, 8.003, -7.577], [5.793, 4.866, -7.604], [1.365, 1.881, -7.6], [7.321, 10.024, -7.566], [4.343, 10.832, -6.084], [4.354, 1.075, -6.086], [2.978, 4.064, -6.068], [5.71, 7.83, -6.061], [2.732, 9.953, -6.071], [5.965, 1.956, -6.081], [5.926, 9.842, -6.069], [2.766, 2.062, -6.085], [2.841, 5.995, -6.084], [5.843, 5.896, -6.081], [5.802, 4.873, -4.557], [2.89, 7.029, -4.557], [7.328, 10.013, -4.557], [1.364, 1.888, -4.557], [4.192, 3.996, -4.557], [4.5, 7.906, -4.557], [1.58, 3.888, -4.557], [7.111, 8.013, -4.557], [4.309, 0.045, -4.557], [4.382, 11.857, -4.557], [4.339, 10.824, -3.038], [4.352, 1.078, -3.038], [2.982, 4.062, -3.038], [5.709, 7.839, -3.038], [2.729, 9.947, -3.038], [5.962, 1.955, -3.038], [5.926, 9.839, -3.038], [2.766, 2.062, -3.038], [2.847, 5.996, -3.038], [5.844, 5.906, -3.038], [5.802, 4.873, -1.519], [2.89, 7.029, -1.519], [7.328, 10.013, -1.519], [1.364, 1.888, -1.519], [4.192, 3.996, -1.519], [4.5, 7.906, -1.519], [1.58, 3.888, -1.519], [7.111, 8.013, -1.519], [4.309, 0.045, -1.519], [4.382, 11.857, -1.519], [4.339, 10.824, 0.0], [4.352, 1.078, 0.0], [2.982, 4.062, 0.0], [5.709, 7.839, 0.0], [2.729, 9.947, 0.0], [5.962, 1.955, 0.0], [5.926, 9.839, 0.0], [2.766, 2.062, 0.0], [2.847, 5.996, 0.0], [5.844, 5.906, 0.0], [5.802, 4.873, 1.519], [2.89, 7.029, 1.519], [7.328, 10.013, 1.519], [1.364, 1.888, 1.519], [4.192, 3.996, 1.519], [4.5, 7.906, 1.519], [1.58, 3.888, 1.519], [7.111, 8.013, 1.519], [4.309, 0.045, 1.519], [4.382, 11.857, 1.519], [4.339, 10.824, 3.038], [4.352, 1.078, 3.038], [2.982, 4.062, 3.038], [5.709, 7.839, 3.038], [2.729, 9.947, 3.038], [5.962, 1.955, 3.038], [5.926, 9.839, 3.038], [2.766, 2.062, 3.038], [2.847, 5.996, 3.038], [5.844, 5.906, 3.038], [5.802, 4.873, 4.557], [2.89, 7.029, 4.557], [7.328, 10.013, 4.557], [1.364, 1.888, 4.557], [4.192, 3.996, 4.557], [4.5, 7.906, 4.557], [1.58, 3.888, 4.557], [7.111, 8.013, 4.557], [4.309, 0.045, 4.557], [4.382, 11.857, 4.557], [4.346, 10.841, 6.096], [4.359, 1.079, 6.08], [2.983, 4.074, 6.077], [5.718, 7.826, 6.051], [2.737, 9.966, 6.058], [5.977, 1.94, 6.084], [5.927, 9.852, 6.063], [2.769, 2.061, 6.08], [2.85, 6.003, 6.089], [5.841, 5.892, 6.093], [7.316, 10.036, 7.541], [1.393, 1.871, 7.578], [7.115, 8.021, 7.534], [2.89, 7.041, 7.616], [4.494, 7.94, 7.567], [5.816, 4.873, 7.64], [4.21, 3.988, 7.587], [1.592, 3.887, 7.618], [4.298, 0.058, 7.606], [4.395, 11.828, 7.661], [5.733, 7.863, 9.015], [2.701, 9.925, 9.038], [3.058, 4.103, 9.118], [5.896, 5.963, 9.122], [5.947, 9.859, 9.086], [2.968, 6.04, 9.151], [2.757, 2.062, 9.102], [5.952, 1.833, 9.092], [4.317, 10.756, 9.177], [4.304, 1.05, 9.16], [7.106, 7.925, 10.434], [4.5, 4.046, 10.466], [7.328, 9.844, 10.57], [1.267, 2.018, 10.558], [1.684, 3.889, 10.554], [4.537, 8.164, 10.667], [3.031, 6.977, 10.794], [6.196, 5.244, 10.817], [4.08, 0.083, 10.724], [4.19, 11.218, 10.984], [4.065, 9.541, 12.162], [6.036, 7.749, 12.148], [4.24, 4.169, 12.217], [8.124, 11.463, 12.314], [2.744, 0.431, 12.157], [2.294, 5.87, 12.567], [1.96, 3.571, 12.674], [6.266, 9.942, 13.177], [6.196, 1.636, 12.762], [2.281, 8.4, 13.288], [5.93, 5.484, 13.234], [4.114, 6.971, 13.374], [3.933, 2.185, 13.306], [4.296, 11.436, 13.727], [3.582, 0.119, 14.474], [6.116, 7.683, 14.533], [4.3, 9.148, 14.572], [5.862, 3.33, 14.427], [8.192, 10.496, 14.623], [3.86, 4.663, 14.503], [1.909, 1.793, 14.54], [2.102, 6.244, 14.756], [5.634, 0.945, 15.452], [6.263, 9.859, 15.847], [5.935, 5.411, 15.778], [3.841, 2.444, 15.768], [4.402, 11.335, 16.029], [2.317, 8.401, 15.894], [4.142, 6.904, 15.854], [1.976, 3.954, 15.82], [1.824, 1.698, 17.046], [8.275, 10.574, 17.219], [2.157, 6.164, 17.169], [5.798, 3.149, 16.985], [3.632, 0.22, 16.964], [4.306, 9.091, 17.145], [6.139, 7.628, 17.091], [3.966, 4.659, 17.051], [5.651, 0.954, 18.154], [6.294, 9.831, 18.327], [5.959, 5.364, 18.202], [3.812, 2.437, 18.228], [4.485, 11.308, 18.409], [2.319, 8.379, 18.386], [4.15, 6.868, 18.322], [1.978, 3.9, 18.281], [3.717, 0.192, 19.343], [4.276, 9.082, 19.605], [3.975, 4.622, 19.521], [1.854, 1.668, 19.526], [8.291, 10.582, 19.925], [6.141, 7.574, 19.55], [2.181, 6.115, 19.592], [5.801, 3.127, 19.478]]}}], "notes_on_the_results": {"notes": ["the search could add or remove atoms at the chemical potentials given, as if from a reservoir, and the interface energy includes what that gained; had the two crystals been their only source, with pure elements left over, the same cells would give 1.75 J/m², or less if those elements reacted in turn", "the valence edge is the highest level on the k-mesh, without spin–orbit coupling, so the gap and the hole barrier may be a little over this method's converged values"]}, "run_times": ["structure search with the learned potential PET-MAD, 2 runs (227 to 236 atoms): 925 to 1,396 s each on 16 vCPUs (AMD EPYC, Intel Xeon).", "r²SCAN relaxation, 2 runs (227 to 236 atoms): 638 to 699 s each on 16 vCPUs (AMD EPYC, Intel Xeon).", "r²SCAN single point (227 atoms): 1,550 s on 16 vCPUs (AMD EPYC).", "r²SCAN single point (236 atoms): 373 s on 16 vCPUs (AMD EPYC)."]}